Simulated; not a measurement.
{"formula": "Co2(SO4)3", "space_group": "P-1", "property": "Bader charges", "method": {"name": "r²SCAN+U (U = 2.3 eV on Co), with Bader's analysis of the density", "program": "our DFT code", "known_error": "In our tests on over 100 crystals, our DFT code's and VASP's mean charges of an element differed by 0.01 e in the median, and by about 0.3 e at most, in perchlorates, where our DFT code's match a calculation with all the electrons."}, "notes": ["Sites are numbered by element in the order of the structure's list, and are given only where an element's atoms differ by 0.05 e or more.", "A Bader charge is not an oxidation state: in a salt it's usually smaller, and in an alloy it also counts how the atoms share the space.", "Our own script averages the atoms' charges, and gives any maximum of the density on a bond between two like atoms of a non-metal or metalloid to those atoms.", "The remaining notes are on the crystal's structure and ground state.", "In our tests on oxides, the gap in r²SCAN with a U missed measured ones by 0.5 eV on average, and was about as often too wide as too narrow.", "r²SCAN+U can choose the wrong magnetic order, or give one to a crystal that really has none.", "With a U, an order of the d orbitals can distort a crystal far more than it really does."], "structure": {"cell": {"a": 8.097, "b": 8.165, "c": 8.714, "alpha": 62.54, "beta": 63.46, "gamma": 60.75}, "sites": [["Co", "2i", 0.1419, 0.1437, 0.0688], ["Co", "2i", 0.3524, 0.3517, 0.4528], ["S", "2i", 0.0373, 0.7463, 0.2518], ["S", "2i", 0.2463, 0.5506, 0.7441], ["S", "2i", 0.4641, 0.0337, 0.2488], ["O", "2i", 0.016, 0.7984, 0.0722], ["O", "2i", 0.1178, 0.7488, 0.7604], ["O", "2i", 0.1232, 0.8749, 0.2384], ["O", "2i", 0.1605, 0.2191, 0.6142], ["O", "2i", 0.1644, 0.5374, 0.3003], ["O", "2i", 0.1993, 0.3975, 0.9117], ["O", "2i", 0.221, 0.5392, 0.5916], ["O", "2i", 0.2657, 0.1268, 0.2198], ["O", "2i", 0.3839, 0.9801, 0.924], ["O", "2i", 0.4551, 0.5242, 0.7066], ["O", "2i", 0.4767, 0.8361, 0.3821], ["O", "2i", 0.4838, 0.1587, 0.3126]], "relaxed_in": "r²SCAN+U (U = 2.3 eV on Co)", "starting_structure": "a guess, made by putting other elements into another crystal's structure, and relaxing or resizing it with learned potentials"}, "values": {"mean_charges_e": {"Co": 1.91, "S": 4.13, "O": -1.35}, "charges_of_unlike_sites_e": {"O1": -1.34, "O2": -1.35, "O3": -1.35, "O4": -1.35, "O5": -1.36, "O6": -1.4, "O7": -1.35, "O8": -1.31, "O9": -1.37, "O10": -1.32, "O11": -1.35, "O12": -1.37}, "mean_basin_volumes_Å3": {"Co": 7.6, "S": 3.4, "O": 15.0}}, "ground_state": {"method": "r²SCAN+U", "program": "our DFT code", "energy_above_hull_meV_per_atom": 29, "magnetic_order": "antiferromagnetic", "kind_of_order_is_decided_in_this_method": false}, "notes_on_the_results": {"notes": ["The basins leave out 4% of the cell, where the density is under 0.001 electrons per bohr³.", "The remaining notes are on the crystal's structure and ground state.", "The crystal's relaxation began in space group R-3 with 34 atoms in the primitive cell, and didn't keep that symmetry."]}, "run_times": {"this_property": ["Our DFT code, r²SCAN+U single point with Bader charges (34 atoms, 120 k-points, spin-polarised): 3.3 min on 16 vCPUs (AMD EPYC)."]}}